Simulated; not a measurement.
{"material": "amorphous GeO₂ on monolayer MoSe₂", "family": "amorphous insulators on monolayer channels", "design": {"channel": "MoSe2", "host": "Ge", "guest": null, "share": 0.4, "nitrogen": 0}, "what": "band alignment of amorphous GeO₂ and monolayer MoSe₂, as the mean of 16 stacks", "method": "A stack is periodic, with one perfect trigonal prismatic sheet of 12 formula units between the two faces of a film of the insulator. The film was melted and quenched alone by the learned potential PET-MAD, with every mass set to 25 u, and four hydrogens on each face, which extra anions balance (two H₂O in an oxide). Restraints kept it within 21 Å, the anions apart, and each hydrogen on an anion near its face. That potential, with D3's dispersion, laid the sheet on the film and set the stack's height. Then r²SCAN+rVV10 relaxed its atoms for up to about eight steps at Γ, and r²SCAN at one other k-point lined up the sheet and the film's middle by the potentials at their atoms. The insulator's edges are medians over 6 cells of the glass alone, which PET-MAD quenched and r²SCAN relaxed. They are from PBE0 with 1/ε∞ of exact exchange, in one snapshot of PET-MAD's zero-point and 300 K vibrations. The sheet is cut from the 2H crystal, as r²SCAN+rVV10 relaxes that. Its edges are the free sheet's in HSE06, each moved as spin–orbit coupling moves r²SCAN's. The code is our DFT code, but for the crystal, the spin–orbit shifts and the glass's ε∞, which are VASP's. The optical permittivity is from r²SCAN in VASP.", "check_against_measurements": {"summary": "This method failed its check, against 20 barriers for holes by photoemission on MoS₂ and WS₂ of one or more layers. A change of insulator was 1.31 eV off (root mean square), where 0.5 was allowed and predicting no change gives 1.28. The values were 1.0 eV off, and the worst, one each of TiO₂ and ZnO, 2.5 eV. Three changes of channel on silica were 0.95 eV off, against 0.57. Six conduction edges by internal photoemission were from 0.4 eV too low to 1.4 eV too high. These figures are from before hydrogen was tethered to the anions in the melt. The channel's gap, which the barrier for electrons subtracts, is unchecked, as are the density, the permittivity and the bonds.", "properties": {}}, "caveats": ["The barriers rest on the dipoles of the film's faces, which the potential and the assumed amount of hydrogen set, and the standard errors leave that out. The potential feels no long-range field, and nothing keeps a film unpolarised. So a stack's barriers are for the film's middle, between faces whose own can differ by 2 eV. An insulator that is grown on a sheet may meet it quite differently, and its screening of the sheet's gap isn't included.", "A stack has a gap if r²SCAN gives it over 0.3 eV at its one k-point. The others are averaged in, and the mean is unsound if they are the majority.", "By our own rule, a cell is partly crystallised if its cations' strongest Bragg peak is over half a perfect crystal's. Glassy ones have 0.15 to 0.4 of it, and some lie between.", "The hybrid's gaps of these glasses can miss those of real films by about 2 eV either way. Silica's is 9.9 eV against a measured 8.9 (Afanas'ev and Stesmans, 2000).", "The quick quench leaves defects in some films, such as molecules of water, or silicon with under four anions."], "percent_of_stacks_with_a_gap": 81.25, "channel_gap_ev": 1.799, "values": {"electron_barrier_ev": 0.182, "hole_barrier_ev": 4.664, "insulator_gap_ev": 6.645, "density_g_cm3": 3.559, "optical_permittivity": 2.553}, "standard_errors_of_sampling": {"electron_barrier_ev": 0.145, "hole_barrier_ev": 0.175, "insulator_gap_ev": 0.203, "density_g_cm3": 0.016, "optical_permittivity": 0.013}, "standard_deviation_between_stacks_ev": 0.477, "with_the_glass_edges_from": {"r2scan": {"electron_barrier_ev": -0.887, "hole_barrier_ev": 2.565}, "hse06": {"electron_barrier_ev": -0.525, "hole_barrier_ev": 3.408}, "dielectric_dependent_pbe0_at_rest": {"electron_barrier_ev": 0.363, "hole_barrier_ev": 4.774}}, "partly_crystallised_but_counted_with_the_rest": {"stacks": "0 of 16", "cells_of_the_glass": "0 of 6"}, "estimate_for_four_sheets": {"how": "No such stack was calculated. Four free sheets' edges are placed by the potentials at their outermost sheet's atoms, in the monolayer's line-up. They are from a 6×6 k-mesh, which can widen the gap by about 0.1 eV.", "electron_barrier_ev": 0.221, "hole_barrier_ev": 4.885, "channel_gap_ev": 1.539}, "definitions": "The barrier for holes is the channel's valence edge less the insulator's, and that for electrons is the insulator's conduction edge less the channel's. By our own rule, the glass's valence edge passes over one filled level for every 20 anions, which in oxides usually puts it 0.2 to 0.7 eV under the highest, and with nitrogen can put it further. Its conduction edge passes over up to as many empty levels that are spread over fewer than ten atoms.", "run_times": ["r²SCAN and HSE06 on the channel in our DFT code, 2 runs (3 to 12 atoms): 10 to 58 s each on 16 vCPUs (AMD EPYC).", "melt, quench and vibrations of the glass with PET-MAD, 6 runs (114 atoms): 2,234 to 2,953 s each on 4 vCPUs (AMD EPYC).", "r²SCAN relaxation of the glass in our DFT code, 6 runs (114 atoms): 148 to 634 s each on 16 vCPUs (AMD EPYC, Intel Xeon).", "levels of the glass in our DFT code, once with HSE06 and twice with dielectric-dependent PBE0, 6 runs (114 atoms): 408 to 4,064 s each on 16 vCPUs (AMD EPYC, Intel Xeon).", "melt and quench of the film with PET-MAD, 16 runs (147 atoms): 1,257 to 2,269 s each on 4 vCPUs (AMD EPYC, Intel Xeon).", "relaxation of the sheet on the film with PET-MAD and D3, 16 runs (183 atoms): 307 to 753 s each on 4 vCPUs (AMD EPYC, Intel Xeon).", "r²SCAN+rVV10 relaxation of the stack in our DFT code, 16 runs (183 atoms): 97 to 170 s each on 16 vCPUs (AMD EPYC)."]}